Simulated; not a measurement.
{"material": "amorphous SiO₂/largely crystalline HfO₂ with an oxide layer of 75% Ac and 25% Ce", "family": "dipole layers between amorphous silica and largely crystalline hafnia", "design": {"dopant": "Ac", "codopant": "Ce", "share": 25}, "added_cations_1e14_per_cm2": {"Ac": 5.44, "Ce": 1.81}, "method": "Learned potentials made this structure. NEP89 quenched the two films, and PET-MAD relaxed them, and then, with every mass set to 25 u, melted the middle of the stack at 5000 K, held it at 3200 K for 4.5 ps, cooled it to 1400 K in 9 ps and then to 100 K, and relaxed it. r²SCAN at 500 eV (PAW, Γ point, dipole correction) then relaxed it for up to 12 steps, towards 0.12 eV/Å. Atoms tagged 0 stayed where the potentials put them, and those tagged 2 moved as one body. The undoped stacks' and crystalline oxides' values were calculated beforehand in the DFT code, with the same PAW files. A threshold shift is the vacuum step of a blank, which is the same stack with a layer of HfO₂, less this stack's.", "check_against_measurements": "This method missed its check: for six elements, differences between mean shifts were 0.32 V off, where 0.25 was allowed and predicting no change gives 0.44. That supports a large change's direction, and not its size. The other quantities are unchecked. No measured shift was compared for Ac. No measured shift was compared for Ce.", "limits": "There is no silicon channel, gate metal or fixed charge, and the layer was put at the interface by hand. The potentials have no explicit long-range electrostatics. PET-MAD's energies favour large dipoles more than r²SCAN's do, so it probably exaggerates differences between layers. The slab's free faces can set its gap. The melt's height is fixed by an assumed volume for each oxide, which the added thickness mostly repeats.", "note": "This is one small glass. Its step scatters from glass to glass by 0.6 to 1.2 V, depending on the layer, so only the mean of many is a prediction. A state's shares are as the DFT code divides it among the atoms, and another division would give other shares.", "zero_of_the_shifts": "The blank only adds HfO₂ to HfO₂, which should shift nothing, yet its vacuum step lies 0.26 ± 0.05 V from that of the stack with no layer, for an unknown cause. So the zero of these shifts is unsure by about that much, and those from the blank were mostly more negative than the measured ones.", "threshold_shift_of_all_cells_V": {"mean": -0.518, "standard_error": 0.067, "cells": 126, "mean_from_the_stack_with_no_layer": -0.249}, "r2SCAN": {"vacuum_step_hafnia_less_silica_eV": -0.192, "slab_gap_eV": 0.633, "highest_filled_state_shares": {"O": 0.93, "Si": 0.01, "Hf": 0.04, "Ac": 0.02, "Ce": 0.0}, "lowest_empty_state_shares": {"O": 0.03, "Si": 0.0, "Hf": 0.0, "Ac": 0.0, "Ce": 0.97}, "threshold_shift_V": -1.147, "largest_force_left_eV_per_angstrom": 0.112, "dopants": {"Ac": {"effective_coordination_number": 5.93, "oxygen_bond_angstrom": 2.572, "share_of_its_oxygens_on_Si": 0.45, "share_of_its_oxygens_on_Hf": 0.62}, "Ce": {"effective_coordination_number": 4.74, "oxygen_bond_angstrom": 2.202, "share_of_its_oxygens_on_Si": 0.36, "share_of_its_oxygens_on_Hf": 0.55}}, "Si_O_Si_bridges": 41, "oxygens_on_one_Si": 15, "O_O_bonds": 0}, "structure_from_the_learned_potentials": {"cell_angstrom": [10.5, 10.5, 30.0], "elements": "O Si O O O O Si O O O Si O O O Si O O Si O Si O Si O O O Si O Si Si O Si Si O O O O Si O O O O O Si O O O O O Si Si Si Si O O O O O O O O Si O O Si Si Si O O Si O Si O Hf O O O Hf Hf Hf O O O Hf Hf O O O Hf Hf O O Hf O O O O Hf O O Hf Hf Hf O O O O O O Hf O Hf O O O O O Hf O Hf Hf O Hf O Hf O O O O O O Hf O Hf O O O O O Hf Hf O O O O O O O Ac Ac Ac O Ce O Ce O O O O O O Ac Ac O Ac O", "tags": "101011110110010110111010100010111101110000100001001010100100000101101100222222211122122112121111122112221122211121212121212121212211221212111211111111111111111111111", "positions_angstrom": [[0.82, 5.632, 17.001], [9.276, 6.598, 8.964], [4.327, 0.867, 14.012], [2.996, 5.014, 5.247], [6.73, 3.233, 10.703], [0.195, 7.432, 12.116], [9.861, 4.091, 13.073], [0.412, 9.262, 17.448], [1.563, 6.036, 6.978], [8.839, 6.398, 10.509], [2.935, 0.748, 13.158], [9.256, 2.443, 7.531], [2.486, 1.594, 8.971], [6.646, 1.556, 15.36], [8.118, 1.306, 7.42], [7.743, 1.0, 11.345], [2.533, 4.905, 13.039], [5.619, 5.34, 8.518], [3.016, 0.492, 11.438], [3.634, 0.716, 9.934], [9.205, 2.572, 12.947], [3.418, 9.474, 7.501], [4.462, 3.44, 11.896], [8.483, 7.932, 8.445], [3.543, 7.12, 14.572], [4.455, 5.193, 5.95], [5.246, 6.572, 5.587], [1.819, 4.564, 6.314], [5.111, 1.91, 15.086], [4.248, 5.209, 7.608], [3.732, 0.344, 17.229], [0.644, 3.264, 10.423], [3.838, 0.69, 18.839], [0.062, 4.264, 11.577], [0.328, 7.123, 8.91], [8.28, 8.01, 12.796], [0.643, 0.456, 17.214], [2.197, 3.272, 10.851], [0.644, 3.569, 8.818], [4.739, 2.2, 7.664], [10.146, 8.079, 6.536], [4.772, 8.794, 6.925], [9.105, 6.872, 12.082], [6.522, 4.073, 7.999], [7.016, 1.912, 6.386], [3.622, 9.763, 9.104], [6.17, 6.789, 8.046], [5.162, 1.15, 10.223], [5.922, 2.996, 6.908], [5.887, 7.631, 6.672], [6.715, 1.674, 10.278], [8.675, 8.676, 7.02], [2.385, 2.308, 13.252], [8.685, 10.321, 7.069], [10.232, 1.92, 10.573], [0.257, 4.085, 6.211], [2.465, 3.141, 6.835], [9.996, 10.5, 12.209], [2.119, 8.528, 7.354], [7.323, 1.287, 8.835], [10.026, 3.853, 7.664], [3.101, 0.407, 6.768], [5.366, 3.873, 5.648], [5.72, 4.346, 11.362], [0.922, 7.451, 7.417], [9.265, 1.374, 11.798], [6.215, 5.253, 12.54], [9.201, 5.213, 8.065], [2.909, 3.54, 12.281], [5.293, 5.272, 10.072], [3.167, 1.871, 7.516], [7.318, 8.254, 6.182], [9.548, 2.207, 23.224], [8.193, 9.211, 24.684], [2.942, 5.707, 24.694], [8.192, 5.706, 24.686], [9.561, 5.706, 23.217], [6.891, 3.954, 24.323], [9.56, 9.208, 23.215], [3.761, 5.438, 16.831], [9.295, 0.435, 19.123], [3.884, 3.625, 18.955], [1.646, 7.456, 24.324], [6.898, 7.457, 24.315], [3.879, 7.477, 18.902], [8.134, 0.471, 22.734], [5.743, 2.209, 24.752], [0.131, 2.226, 19.59], [7.95, 7.424, 20.665], [2.884, 3.949, 22.743], [6.757, 2.208, 20.829], [1.638, 0.459, 24.331], [6.769, 5.788, 20.397], [1.157, 4.204, 19.548], [8.887, 5.512, 17.5], [0.72, 7.239, 14.786], [9.49, 5.948, 15.69], [0.49, 2.207, 24.753], [5.413, 3.954, 22.939], [5.384, 2.159, 19.328], [2.794, 3.807, 20.632], [4.308, 5.707, 23.221], [0.165, 3.954, 22.941], [5.753, 5.712, 24.744], [9.896, 0.574, 16.083], [9.269, 2.163, 21.121], [2.897, 7.459, 22.74], [5.412, 0.461, 22.939], [4.296, 2.208, 23.23], [3.676, 5.68, 20.974], [2.742, 0.381, 20.618], [9.12, 7.61, 19.044], [5.754, 9.206, 24.745], [6.941, 9.046, 20.025], [5.423, 7.459, 22.927], [1.608, 2.106, 20.944], [6.891, 0.46, 24.322], [4.34, 1.722, 16.579], [4.308, 9.209, 23.223], [0.07, 9.108, 19.484], [2.934, 2.21, 24.712], [2.873, 7.619, 20.602], [8.135, 3.948, 22.735], [7.853, 3.97, 20.536], [0.501, 5.71, 24.748], [6.707, 0.807, 18.65], [2.942, 9.21, 24.695], [4.12, 2.126, 21.057], [0.164, 0.461, 22.94], [2.883, 0.471, 22.744], [2.092, 6.825, 13.333], [4.525, 9.507, 16.874], [1.64, 3.954, 24.33], [8.185, 2.209, 24.703], [9.32, 5.659, 20.952], [0.175, 7.458, 22.931], [7.925, 4.63, 15.331], [8.148, 7.459, 22.73], [7.86, 0.413, 20.503], [10.283, 5.674, 18.886], [6.556, 3.705, 18.693], [0.5, 9.204, 24.746], [9.206, 3.664, 19.088], [9.256, 9.223, 21.128], [2.209, 0.334, 16.599], [2.667, 7.97, 11.768], [8.525, 7.716, 15.736], [2.538, 7.641, 16.758], [5.783, 5.66, 14.796], [6.967, 8.973, 17.486], [1.9, 10.081, 13.503], [1.236, 9.207, 11.203], [4.026, 9.271, 21.109], [5.108, 5.638, 18.621], [1.539, 9.233, 20.875], [9.043, 5.527, 13.059], [4.716, 3.458, 14.838], [0.12, 4.22, 14.514], [1.226, 0.422, 19.042], [1.184, 7.22, 19.398], [2.242, 3.75, 16.191], [9.78, 9.286, 14.388], [0.524, 2.19, 17.504], [8.297, 2.74, 16.713], [6.124, 6.817, 17.244]]}, "structure_after_r2SCAN": {"cell_angstrom": [10.5, 10.5, 30.0], "elements": "O Si O O O O Si O O O Si O O O Si O O Si O Si O Si O O O Si O Si Si O Si Si O O O O Si O O O O O Si O O O O O Si Si Si Si O O O O O O O O Si O O Si Si Si O O Si O Si O Hf O O O Hf Hf Hf O O O Hf Hf O O O Hf Hf O O Hf O O O O Hf O O Hf Hf Hf O O O O O O Hf O Hf O O O O O Hf O Hf Hf O Hf O Hf O O O O O O Hf O Hf O O O O O Hf Hf O O O O O O O Ac Ac Ac O Ce O Ce O O O O O O Ac Ac O Ac O", "tags": "101011110110010110111010100010111101110000100001001010100100000101101100222222211122122112121111122112221122211121212121212121212211221212111211111111111111111111111", "positions_angstrom": [[0.499, 5.139, 16.865], [9.276, 6.598, 8.964], [4.247, 0.398, 13.888], [2.996, 5.014, 5.247], [6.692, 3.148, 10.696], [0.006, 7.352, 12.067], [9.683, 3.906, 12.954], [0.106, 8.784, 17.181], [1.563, 6.036, 6.978], [8.745, 6.293, 10.439], [2.862, 0.477, 13.074], [9.256, 2.443, 7.531], [2.486, 1.594, 8.971], [6.476, 0.823, 15.343], [8.118, 1.306, 7.42], [7.638, 0.811, 11.285], [2.452, 4.633, 13.064], [5.619, 5.34, 8.518], [2.933, 0.342, 11.378], [3.588, 0.683, 9.928], [9.069, 2.386, 12.794], [3.418, 9.474, 7.501], [4.375, 3.311, 11.806], [8.483, 7.932, 8.445], [3.304, 6.916, 14.41], [4.455, 5.193, 5.95], [5.246, 6.572, 5.587], [1.819, 4.564, 6.314], [5.014, 1.378, 15.02], [4.248, 5.209, 7.608], [3.381, -0.143, 17.012], [0.545, 3.115, 10.387], [3.42, 0.131, 18.63], [-0.097, 4.135, 11.472], [0.328, 7.123, 8.91], [8.038, 7.863, 12.631], [0.318, 0.017, 17.063], [2.052, 3.022, 10.925], [0.644, 3.569, 8.818], [4.739, 2.2, 7.664], [10.146, 8.079, 6.536], [4.772, 8.794, 6.925], [8.925, 6.734, 12.014], [6.522, 4.073, 7.999], [7.016, 1.912, 6.386], [3.622, 9.763, 9.104], [6.17, 6.789, 8.046], [5.108, 1.103, 10.211], [5.922, 2.996, 6.908], [5.887, 7.631, 6.672], [6.656, 1.598, 10.267], [8.675, 8.676, 7.02], [2.388, 2.043, 13.288], [8.685, 10.321, 7.069], [10.122, 1.763, 10.449], [0.257, 4.085, 6.211], [2.465, 3.141, 6.835], [9.906, 10.313, 12.091], [2.119, 8.528, 7.354], [7.323, 1.287, 8.835], [10.026, 3.853, 7.664], [3.101, 0.407, 6.768], [5.366, 3.873, 5.648], [5.642, 4.241, 11.325], [0.922, 7.451, 7.417], [9.17, 1.188, 11.684], [6.145, 5.162, 12.476], [9.201, 5.213, 8.065], [2.85, 3.294, 12.302], [5.231, 5.194, 10.045], [3.167, 1.871, 7.516], [7.318, 8.254, 6.182], [9.069, 1.603, 22.993], [7.714, 8.607, 24.454], [2.464, 5.103, 24.464], [7.714, 5.103, 24.455], [9.082, 5.102, 22.987], [6.413, 3.35, 24.093], [9.082, 8.604, 22.985], [3.482, 4.962, 16.581], [8.866, -0.163, 18.905], [3.429, 3.081, 18.696], [1.167, 6.853, 24.094], [6.419, 6.854, 24.085], [3.472, 6.911, 18.739], [7.656, -0.133, 22.503], [5.264, 1.605, 24.522], [-0.292, 1.689, 19.424], [7.537, 6.86, 20.422], [2.406, 3.346, 22.512], [6.305, 1.652, 20.63], [1.16, -0.145, 24.101], [6.332, 5.226, 20.19], [0.704, 3.663, 19.431], [8.547, 4.9, 17.261], [0.504, 6.854, 14.647], [9.246, 5.495, 15.51], [0.012, 1.603, 24.523], [4.935, 3.351, 22.709], [4.965, 1.611, 19.105], [2.372, 3.231, 20.406], [3.83, 5.104, 22.991], [-0.314, 3.351, 22.71], [5.274, 5.108, 24.513], [9.566, 0.182, 15.959], [8.814, 1.561, 20.903], [2.418, 6.855, 22.509], [4.934, -0.143, 22.709], [3.818, 1.605, 23.0], [3.24, 5.09, 20.766], [2.319, -0.189, 20.39], [8.721, 7.041, 18.794], [5.275, 8.602, 24.515], [6.52, 8.465, 19.81], [4.945, 6.855, 22.697], [1.183, 1.526, 20.75], [6.413, -0.144, 24.092], [4.113, 1.214, 16.45], [3.829, 8.605, 22.993], [-0.37, 8.552, 19.221], [2.456, 1.606, 24.482], [2.417, 7.04, 20.391], [7.657, 3.344, 22.505], [7.399, 3.406, 20.317], [0.023, 5.107, 24.518], [6.268, 0.227, 18.507], [2.463, 8.606, 24.465], [3.686, 1.555, 20.824], [-0.314, -0.142, 22.71], [2.405, -0.133, 22.514], [1.893, 6.526, 13.229], [4.119, 9.001, 16.647], [1.161, 3.35, 24.1], [7.706, 1.605, 24.472], [8.872, 5.092, 20.741], [-0.304, 6.854, 22.7], [7.782, 4.172, 15.001], [7.669, 6.856, 22.5], [7.413, -0.157, 20.277], [9.883, 5.12, 18.685], [6.133, 3.163, 18.509], [0.022, 8.601, 24.516], [8.78, 3.105, 18.906], [8.834, 8.616, 20.897], [1.869, -0.011, 16.379], [2.484, 7.719, 11.628], [8.223, 7.226, 15.542], [2.178, 7.153, 16.631], [5.532, 5.289, 14.753], [6.581, 8.541, 17.246], [1.762, 9.833, 13.308], [1.131, 9.068, 11.243], [3.569, 8.686, 20.889], [4.723, 5.104, 18.451], [1.093, 8.694, 20.606], [8.937, 5.384, 12.971], [4.772, 2.94, 14.752], [-0.01, 3.943, 14.355], [0.804, -0.088, 18.8], [0.757, 6.67, 19.196], [1.979, 3.216, 16.105], [9.497, 8.894, 14.343], [0.195, 1.762, 17.368], [8.057, 2.322, 16.524], [5.814, 6.296, 17.136]]}, "run_times": ["melt and quench of 2 cells with the learned potential PET-MAD, 64 runs (165 atoms): 2,107 to 7,137 s each on 4 vCPUs (AMD EPYC, Intel Xeon).", "r²SCAN relaxation, 128 runs (165 atoms): 450 to 18,720 s each on 16 vCPUs (AMD EPYC, Intel Xeon).", "HSE06 single point, 4 runs (165 atoms): 809 to 3,202 s each on 16 vCPUs (AMD EPYC, Intel Xeon)."]}